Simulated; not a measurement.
{"step": "ZrCl3* → ZrCl2* + Cl*", "face": "D0₂₃-ZrAl₃(110)", "about": "Part of a network of reactions for the thermal atomic layer deposition of ZrAl3 on itself. The slab was cut from the crystal at rev-vdW-DF2's lattice (a = 4.007, c = 17.296 Å), and is 8.6 Å thick, with its lowest 57% of atoms held and Al outermost. In rev-vdW-DF2 it had the lowest surface energy of 26 endings of 5 low-index faces that aren't polar, each in its smallest cell, at chemical potentials midway between those of the film's equilibria with its two neighbouring solids. In rev-vdW-DF2's tests of this slab with Cl, CO and an adatom, a finer k-mesh than the energies' moved an energy of adsorption by up to 0.03 eV (1.9%), a wider cell (where the site was the same) by 0.01 eV (0.7%), and more held layers by 0.05 eV (3.6%), where the percentages are of those energies' mean size. The film is taken to be this form of the crystal, though it may grow in another, or be amorphous.", "method": "Plane-wave PAW DFT in our DFT code. rev-vdW-DF2 made the structures and vibrations, from starts that learned potentials proposed, and r²SCAN+rVV10, optB88-vdW and RPBE are single points on those structures. optB88-vdW is close kin to rev-vdW-DF2, so their agreement shows little, and RPBE has no dispersion, so it binds large fragments too weakly. A star marks what is adsorbed. Each fragment is alone in its cell on a clean face, where a film that grows is crowded and rough. Energies are electronic, with no zero-point energy unless they say so. The slab is Al66Zr18, with its lowest 48 atoms held, in a cell of 1.47 nm² by 25 Å, with a dipole correction. Its k-mesh is 2×2 shifted for structures and 3×3 shifted for energies, which are extrapolated from a Gaussian smearing of 0.2 eV. Each energy had a search for lower electronic states. rev-vdW-DF2's also tested for a magnet, and the other methods have spin only where it found one. Wavenumbers are with the slab held still, so by the reduced mass the stretch of a bond to one of its atoms is too low, by up to about half where that atom is much the lighter. Reactants and products are each at their lowest found, and apart, from runs that aren't among those timed here. Atoms count as bonded within 1.22 times the sum of their covalent radii plus 0.1 Å, and hollows of different stacking aren't told apart.", "search": "The learned potential PET-MAD began 18 scans and 40 guesses with the bonds half made, and refined the lowest, which it also tried at 24 other places. Another learned potential climbed from 32 copies of the lowest tops. DFT tried 4 of the lowest paths, and a lower one may exist. Moves between sites and conformers are taken to be faster than the step. One calculator jumped between all these structures, which is the likely cause of any warning on its trajectory's energy.", "known_errors": ["Against 15 barriers of small molecules on Ru, Rh, Ir and NiAl, derived from measurements (three are those of functionals that match molecular beams, one of them RPBE), the mean absolute error was 0.41 eV (46% of the mean size) in rev-vdW-DF2, 0.50 (55%) in r²SCAN+rVV10, 0.35 (39%) in optB88-vdW and 0.16 (18%) in RPBE. On average rev-vdW-DF2 put the 7 from the gas 0.56 eV (77%) too low, the 5 splittings on the surface 0.29 eV (31%) too low and the 3 recombinations 0.28 eV (22%) too high. In rev-vdW-DF2, 29 differences between them of over 0.2 eV (0.87 on average) were 58% off, and 86% had the right sign. So rev-vdW-DF2 missed our pass mark (0.2 eV and 25%, with differences under 50% off and 85% right in sign). RPBE met it. Trends between faces are barely tested. No measured case had a halogen, a precursor or a large ligand, or was on Mo or a silicide.", "In all 26 whole reactions that were checked against tabulated enthalpies (of metal halides, carbonyls and RuO₄), all four methods put the way from the gaseous precursor to the film too far uphill, by a mean 1.6 to 1.9 eV a molecule (47% to 57% of the mean size). Their spread doesn't show this error, and how it's shared among the steps is unknown.", "A random 162 steps were searched again on PET-MAD alone, about three times as hard and from another seed. In rev-vdW-DF2 its top was over 0.1 eV lower (about 14% of a typical barrier) in 24, and that much higher in 11. Only 10 of the lower ones were converged saddles that lead to the products, and those were at most 0.5 eV lower.", "As a test of the program alone, VASP made r²SCAN+rVV10 single points on the same structures for 1099 steps of smaller fragments without spin. Its barriers differed from our DFT code's by a mean 0.004 eV (0.6% of their mean size), and by at most 0.03."], "outcome": "The top is a saddle that was converged on DFT's forces, with a negative curvature along its mode. DFT relaxations from its two sides gave the structures before and after it. Those could stop at 0.05 eV/Å, so either may be a shelf and no true minimum.", "top_above_the_reactants_eV": {"rev-vdW-DF2": 0.39, "r²SCAN+rVV10": 0.43, "optB88-vdW": 0.39, "RPBE": 0.36, "range": "0.07 eV, 18% of their mean size (0.04 eV without RPBE)"}, "reaction_energy_eV": {"rev-vdW-DF2": -0.16, "r²SCAN+rVV10": -0.21, "optB88-vdW": -0.16, "RPBE": -0.35, "range": "0.19 eV, 86% of their mean size (0.05 eV without RPBE)", "signs": "agree"}, "rates": {"about": "By transition-state theory, at kT/h over the highest in free energy of the top and the two sides, with no tunnelling, diffusion or count of equivalent paths. Where two fragments meet, a constant is per site, and is to be multiplied by both coverages. The adsorbate's atoms vibrate harmonically on a rigid slab, with imaginary modes and those under 50 cm⁻¹ raised to that, which understates the entropy of what is loosely bound.", "°C": [200, 300, 400], "forward": {"rev-vdW-DF2_zero_point_change_to_the_top_eV": -0.01, "rev-vdW-DF2_prefactor_over_the_top_at_300_°C_per_s": "2.9e+12", "log10_rate_constant_per_s": {"rev-vdW-DF2": [8.4, 9.1, 9.6], "r²SCAN+rVV10": [8.0, 8.8, 9.3], "optB88-vdW": [8.4, 9.1, 9.7], "RPBE": [8.7, 9.4, 9.8], "range": [0.7, 0.6, 0.5], "range_without_RPBE": [0.4, 0.3, 0.4]}}, "backward": {"rev-vdW-DF2_zero_point_change_to_the_top_eV": 0.0, "rev-vdW-DF2_prefactor_over_the_top_at_300_°C_per_s": "1.3e+12", "log10_rate_constant_per_s": {"rev-vdW-DF2": [6.3, 7.3, 8.0], "r²SCAN+rVV10": [5.4, 6.6, 7.4], "optB88-vdW": [6.3, 7.4, 8.1], "RPBE": [4.5, 5.9, 6.8], "range": [1.8, 1.5, 1.3], "range_without_RPBE": [0.9, 0.8, 0.7]}}}, "in_rev-vdW-DF2": {"apart": {"ZrCl3*": "Zr to 4 Al and 1 Zr; Cl to 1 Al (×3)", "ZrCl2*": "Zr to 5 Al; Cl to 1 Al", "Cl*": "Cl to 2 Al"}, "along_the_path": {"before": {"eV_against_the_top_on_the_structures_mesh": -0.32, "parting_Zr1–Cl3_Å": 2.55, "bonded": "Zr to 4 Al and 1 Zr; Cl to 1 Al (×3)"}, "top": {"eV_against_the_top_on_the_structures_mesh": 0.0, "parting_Zr1–Cl3_Å": 3.37, "bonded": "Zr to 4 Al and 1 Zr; Cl to 1 Al (×3)"}, "after": {"eV_against_the_top_on_the_structures_mesh": -0.1, "parting_Zr1–Cl3_Å": 3.99, "bonded": "Zr to 4 Al and 1 Zr; Cl to 1 Al (×2); Cl to 2 Al"}}, "at_the_top": {"bonds_to_the_slab_Å": {"Zr1–Al(s)": [2.84, 3.01, 3.09, 3.13], "Zr1–Zr(s)": [2.92], "Cl2–Al(s)": [2.5], "Cl3–Al(s)": [2.29], "Cl4–Al(s)": [2.5]}, "own_bonds_Å": {"Zr1–Cl2": 2.46, "Zr1–Cl4": 2.48}, "bader_charge_e": -1.16, "bader_charges_e": {"Zr1": 1.17, "Cl2": -0.74, "Cl3": -0.84, "Cl4": -0.75}, "work_function_eV": {"clean": 4.21, "with_it": 4.36}, "d_band_centre_of_the_bonded_atoms_when_clean_eV": 1.24, "largest_move_of_a_slab_atom_Å": 0.25, "wavenumbers_cm-1": "90i 61 64 69 87 106 117 132 155 236 282 319", "structure_Å": "Zr1 0.00 0.00 1.40; Cl2 -0.06 -2.32 2.23; Cl3 -3.29 -0.24 2.07; Cl4 -0.15 2.27 2.39; Zr(s) -0.32 0.14 -1.49; Al(s) -0.81 2.64 0.01; Al(s) -2.73 0.68 0.04; Al(s) 2.39 -0.41 -0.08; Al(s) 0.29 -2.51 -0.24"}}, "run_times": ["a search for a fragment's poses with the learned potential PET-MAD (88 atoms): 481 s on 16 vCPUs (AMD EPYC).", "a search for a step's saddles with the learned potential PET-MAD (88 atoms): 455 s on 16 vCPUs (AMD EPYC).", "rev-vdW-DF2 search for a saddle and its ends in our DFT code, with the learned potential PET-MAD choosing the steps, 2 runs (88 atoms): 345 to 1,852 s each on 16 vCPUs (Intel Xeon).", "rev-vdW-DF2 relaxation of a slab in our DFT code (84 atoms): 34 s on 16 vCPUs (Intel Xeon).", "rev-vdW-DF2 single point on a slab in our DFT code, with a search for lower electronic states, 3 runs (84 to 88 atoms): 63 to 526 s each on 16 vCPUs (AMD EPYC, Intel Xeon).", "r²SCAN+rVV10 single point on a slab in our DFT code, with a search for lower electronic states, 2 runs (84 to 88 atoms): 99 to 104 s each on 16 vCPUs (AMD EPYC).", "optB88-vdW single point on a slab in our DFT code, with a search for lower electronic states, 2 runs (84 to 88 atoms): 36 to 56 s each on 16 vCPUs (AMD EPYC).", "RPBE single point on a slab in our DFT code, with a search for lower electronic states, 2 runs (84 to 88 atoms): 31 to 57 s each on 16 vCPUs (AMD EPYC, Intel Xeon).", "searches for saddles and their ends with a learned potential, and not DFT (88 atoms): 29 s on one shared H100.", "rev-vdW-DF2 force constants of an adsorbate by finite differences in our DFT code (88 atoms): 252 s on 16 vCPUs (AMD EPYC)."]}